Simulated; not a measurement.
{"material": "amorphous SiO₂/largely crystalline HfO₂ with an oxide layer of 75% Ge and 25% Th", "family": "dipole layers between amorphous silica and largely crystalline hafnia", "design": {"dopant": "Ge", "codopant": "Th", "share": 25}, "added_cations_1e14_per_cm2": {"Ge": 5.44, "Th": 1.81}, "method": "Learned potentials made this structure. NEP89 quenched the two films, and PET-MAD relaxed them, and then, with every mass set to 25 u, melted the middle of the stack at 5000 K, held it at 3200 K for 4.5 ps, cooled it to 1400 K in 9 ps and then to 100 K, and relaxed it. r²SCAN at 500 eV (PAW, Γ point, dipole correction) then relaxed it for up to 12 steps, towards 0.12 eV/Å. Atoms tagged 0 stayed where the potentials put them, and those tagged 2 moved as one body. The undoped stacks' and crystalline oxides' values were calculated beforehand in the DFT code, with the same PAW files. A threshold shift is the vacuum step of a blank, which is the same stack with a layer of HfO₂, less this stack's.", "check_against_measurements": "This method missed its check: for six elements, differences between mean shifts were 0.32 V off, where 0.25 was allowed and predicting no change gives 0.44. That supports a large change's direction, and not its size. The other quantities are unchecked. No measured shift was compared for Ge. No measured shift was compared for Th.", "limits": "There is no silicon channel, gate metal or fixed charge, and the layer was put at the interface by hand. The potentials have no explicit long-range electrostatics. PET-MAD's energies favour large dipoles more than r²SCAN's do, so it probably exaggerates differences between layers. The slab's free faces can set its gap. The melt's height is fixed by an assumed volume for each oxide, which the added thickness mostly repeats.", "note": "This is one small glass. Its step scatters from glass to glass by 0.6 to 1.2 V, depending on the layer, so only the mean of many is a prediction. A state's shares are as the DFT code divides it among the atoms, and another division would give other shares.", "zero_of_the_shifts": "The blank only adds HfO₂ to HfO₂, which should shift nothing, yet its vacuum step lies 0.26 ± 0.05 V from that of the stack with no layer, for an unknown cause. So the zero of these shifts is unsure by about that much, and those from the blank were mostly more negative than the measured ones. This layer's mean shift is negative from the blank and positive from the stack with no layer, so the calculation doesn't show which way it moves a threshold.", "threshold_shift_of_all_cells_V": {"mean": -0.106, "standard_error": 0.07, "cells": 124, "mean_from_the_stack_with_no_layer": 0.166}, "left_out_of_the_mean_because": "the gap was under 0.2 eV", "r2SCAN": {"vacuum_step_hafnia_less_silica_eV": -0.469, "slab_gap_eV": 0.015, "highest_filled_state_shares": {"O": 0.82, "Si": 0.01, "Hf": 0.03, "Ge": 0.13, "Th": 0.01}, "lowest_empty_state_shares": {"O": 0.71, "Si": 0.01, "Hf": 0.02, "Ge": 0.25, "Th": 0.01}, "threshold_shift_V": -0.529, "largest_force_left_eV_per_angstrom": 0.102, "dopants": {"Ge": {"effective_coordination_number": 3.89, "oxygen_bond_angstrom": 1.771, "share_of_its_oxygens_on_Si": 0.23, "share_of_its_oxygens_on_Hf": 0.68}, "Th": {"effective_coordination_number": 4.52, "oxygen_bond_angstrom": 2.268, "share_of_its_oxygens_on_Si": 0.1, "share_of_its_oxygens_on_Hf": 0.7}}, "Si_O_Si_bridges": 43, "oxygens_on_one_Si": 10, "O_O_bonds": 0}, "structure_from_the_learned_potentials": {"cell_angstrom": [10.5, 10.5, 30.0], "elements": "O O Si Si Si Si O Si O O O Si O O O O O O O O Si Si Si Si O O O O O O O Si O O O O O O Si O Si O O O Si Si Si Si O O Si Si Si O O O Si O O O O O O Si Si Si O O O O O O Hf O O O Hf O Hf O O Hf Hf O Hf O O O O Hf O Hf Hf O O O O O O O O O O O O O O O O Hf O O Hf Hf O Hf O O O O Hf Hf Hf O Hf Hf Hf Hf O O O O O O Hf O O O O Hf Hf O O Hf O Ge O Th Ge Th O Ge O O Ge O O O O O O O O Ge Ge O O O", "tags": "010000111110011101010010010000100010011011011011111011111011000100110000112111222221222122211122112221212111111212222112121212211211222112112121111111111111111111111111", "positions_angstrom": [[1.488, 1.186, 7.258], [3.695, 1.394, 10.301], [5.208, 3.607, 6.602], [2.001, 6.512, 8.823], [0.108, 1.765, 7.952], [2.524, 10.424, 7.032], [8.114, 4.542, 12.193], [10.201, 7.574, 13.933], [2.911, 3.434, 11.502], [3.408, 1.37, 13.002], [3.542, 2.944, 15.278], [10.142, 4.735, 8.252], [2.964, 9.984, 8.551], [9.236, 0.699, 10.376], [4.558, 9.451, 10.487], [6.501, 7.929, 11.698], [0.076, 7.246, 5.458], [8.742, 7.294, 13.167], [6.92, 10.474, 6.471], [7.338, 9.037, 15.364], [5.449, 0.636, 6.804], [6.545, 5.991, 6.744], [3.874, 4.725, 11.665], [3.738, 6.014, 6.467], [5.057, 3.62, 8.218], [6.626, 3.889, 10.275], [7.717, 6.801, 5.988], [5.443, 2.107, 6.125], [2.614, 6.814, 5.634], [1.752, 9.341, 6.1], [1.895, 7.061, 10.333], [5.653, 4.68, 9.282], [9.348, 0.839, 7.443], [1.266, 7.563, 7.827], [8.922, 8.877, 11.119], [9.539, 5.99, 7.432], [3.376, 6.123, 8.052], [3.803, 0.451, 15.503], [9.139, 5.126, 10.99], [9.103, 8.836, 6.573], [5.746, 9.389, 11.602], [0.443, 2.097, 9.492], [10.342, 3.314, 7.472], [9.733, 2.516, 12.157], [6.648, 3.741, 11.893], [9.23, 7.217, 6.388], [2.809, 1.82, 11.586], [7.847, 8.344, 16.714], [4.439, 5.242, 10.22], [9.256, 4.362, 9.58], [10.411, 1.648, 10.97], [4.172, 0.146, 9.43], [1.432, 6.458, 11.786], [9.159, 9.117, 17.366], [8.406, 6.498, 10.638], [0.125, 5.357, 11.702], [8.097, 7.643, 11.737], [7.96, 9.428, 8.668], [1.337, 1.143, 11.563], [6.832, 10.396, 10.905], [6.523, 4.466, 6.176], [3.907, 4.44, 6.039], [3.986, 0.092, 6.285], [8.221, 9.988, 10.201], [1.427, 7.761, 6.21], [8.323, 10.082, 7.241], [5.274, 4.434, 12.483], [5.345, 9.775, 13.092], [5.176, 6.732, 6.277], [1.083, 5.178, 8.863], [6.45, 5.825, 8.394], [5.37, 0.556, 8.424], [5.508, 9.761, 15.08], [5.846, 2.81, 20.529], [7.569, 4.179, 22.719], [1.072, 0.979, 14.845], [5.736, 9.397, 19.222], [3.814, 3.137, 19.077], [7.57, 7.96, 24.098], [0.575, 6.713, 22.517], [4.07, 4.185, 22.729], [5.82, 5.296, 23.002], [4.068, 7.963, 24.104], [10.252, 5.755, 18.266], [5.82, 0.052, 23.011], [0.57, 4.184, 22.728], [9.319, 1.414, 24.491], [5.61, 3.396, 17.096], [2.319, 1.419, 24.498], [4.069, 2.715, 24.122], [5.82, 1.416, 24.489], [0.674, 5.606, 20.05], [7.584, 6.746, 20.426], [7.525, 2.833, 18.615], [2.32, 9.111, 24.535], [2.32, 3.864, 24.542], [9.3, 1.222, 16.559], [7.585, 0.149, 19.029], [9.316, 3.859, 24.54], [0.572, 9.438, 22.719], [4.062, 1.466, 22.535], [2.504, 5.309, 20.972], [2.318, 6.669, 24.482], [5.734, 0.234, 20.914], [7.568, 1.461, 22.533], [7.43, 5.553, 18.713], [4.47, 5.769, 18.609], [1.023, 3.45, 19.518], [2.118, 4.635, 17.148], [7.728, 2.285, 16.652], [8.749, 4.168, 16.41], [4.058, 6.714, 22.518], [0.373, 1.526, 20.372], [0.572, 7.961, 24.103], [5.822, 9.107, 24.53], [2.32, 0.057, 23.016], [7.57, 9.434, 22.712], [5.921, 7.947, 20.585], [5.811, 5.449, 20.831], [4.068, 9.438, 22.719], [4.444, 1.781, 16.986], [0.57, 2.714, 24.123], [4.2, 1.545, 20.415], [9.321, 6.664, 24.47], [7.631, 1.749, 20.368], [9.32, 5.295, 23.002], [2.319, 5.301, 23.007], [3.988, 6.738, 20.262], [6.705, 8.365, 17.853], [5.823, 3.861, 24.541], [10.437, 6.182, 14.721], [4.668, 0.618, 18.635], [5.818, 6.667, 24.469], [0.571, 1.466, 22.536], [7.57, 2.712, 24.119], [1.938, 6.968, 19.316], [9.31, 2.708, 20.666], [9.318, 9.104, 24.528], [0.064, 0.254, 18.784], [5.796, 4.21, 18.983], [9.321, 0.051, 23.012], [3.188, 6.022, 15.217], [7.568, 6.708, 22.515], [0.185, 10.224, 16.218], [2.323, 0.836, 20.792], [9.139, 9.752, 19.146], [8.091, 2.63, 14.529], [9.71, 4.164, 14.203], [2.584, 4.461, 15.406], [2.948, 7.4, 17.139], [4.546, 8.397, 15.994], [2.685, 1.462, 14.594], [10.188, 8.933, 14.759], [3.982, 8.436, 19.05], [8.108, 1.325, 13.187], [1.634, 9.067, 16.84], [6.754, 2.233, 12.345], [2.824, 5.786, 12.308], [9.312, 5.64, 20.917], [0.873, 7.614, 12.746], [9.303, 0.181, 20.904], [8.27, 6.814, 16.39], [6.191, 0.934, 16.204], [2.211, 3.283, 18.255], [8.742, 5.546, 17.49], [2.335, 1.795, 17.407], [1.31, 3.774, 14.426], [8.806, 8.197, 19.875]]}, "structure_after_r2SCAN": {"cell_angstrom": [10.5, 10.5, 30.0], "elements": "O O Si Si Si Si O Si O O O Si O O O O O O O O Si Si Si Si O O O O O O O Si O O O O O O Si O Si O O O Si Si Si Si O O Si Si Si O O O Si O O O O O O Si Si Si O O O O O O Hf O O O Hf O Hf O O Hf Hf O Hf O O O O Hf O Hf Hf O O O O O O O O O O O O O O O O Hf O O Hf Hf O Hf O O O O Hf Hf Hf O Hf Hf Hf Hf O O O O O O Hf O O O O Hf Hf O O Hf O Ge O Th Ge Th O Ge O O Ge O O O O O O O O Ge Ge O O O", "tags": "010000111110011101010010010000100010011011011011111011111011000100110000112111222221222122211122112221212111111212222112121212211211222112112121111111111111111111111111", "positions_angstrom": [[1.488, 1.186, 7.258], [3.688, 1.412, 10.274], [5.208, 3.607, 6.602], [2.001, 6.512, 8.823], [0.108, 1.765, 7.952], [2.524, 10.424, 7.032], [8.254, 4.496, 12.208], [10.342, 7.512, 13.889], [3.077, 3.372, 11.727], [3.583, 1.105, 12.949], [3.864, 2.562, 15.318], [10.142, 4.735, 8.252], [2.964, 9.984, 8.551], [9.369, 0.621, 10.27], [4.652, 9.505, 10.525], [6.636, 7.896, 11.559], [0.076, 7.246, 5.458], [8.853, 7.328, 13.153], [6.92, 10.474, 6.471], [7.7, 8.548, 15.437], [5.449, 0.636, 6.804], [6.545, 5.991, 6.744], [3.967, 4.723, 11.738], [3.738, 6.014, 6.467], [5.057, 3.62, 8.218], [6.67, 3.923, 10.278], [7.717, 6.801, 5.988], [5.443, 2.107, 6.125], [2.614, 6.814, 5.634], [1.752, 9.341, 6.1], [1.97, 7.046, 10.33], [5.653, 4.68, 9.282], [9.348, 0.839, 7.443], [1.266, 7.563, 7.827], [9.05, 8.855, 11.077], [9.539, 5.99, 7.432], [3.376, 6.123, 8.052], [4.236, 0.088, 15.476], [9.266, 5.095, 11.004], [9.103, 8.836, 6.573], [5.869, 9.357, 11.601], [0.522, 2.108, 9.488], [10.342, 3.314, 7.472], [9.684, 2.308, 12.139], [6.74, 3.82, 11.89], [9.23, 7.217, 6.388], [2.924, 1.766, 11.65], [8.274, 7.88, 16.774], [4.44, 5.189, 10.248], [9.302, 4.314, 9.602], [10.506, 1.561, 10.917], [4.172, 0.146, 9.43], [1.525, 6.432, 11.772], [9.581, 8.651, 17.422], [8.565, 6.47, 10.636], [0.264, 5.277, 11.688], [8.231, 7.628, 11.706], [7.96, 9.428, 8.668], [1.403, 1.19, 11.628], [6.974, 10.414, 10.969], [6.523, 4.466, 6.176], [3.907, 4.44, 6.039], [3.986, 0.092, 6.285], [8.306, 9.947, 10.177], [1.427, 7.761, 6.21], [8.323, 10.082, 7.241], [5.408, 4.532, 12.517], [5.622, 9.613, 13.149], [5.176, 6.732, 6.277], [1.083, 5.178, 8.863], [6.45, 5.825, 8.394], [5.37, 0.556, 8.424], [5.914, 9.349, 15.131], [6.29, 2.298, 20.593], [8.036, 3.619, 22.775], [1.485, 0.552, 14.943], [6.179, 8.906, 19.269], [4.26, 2.607, 19.097], [8.036, 7.4, 24.154], [1.041, 6.153, 22.573], [4.536, 3.625, 22.785], [6.287, 4.736, 23.058], [4.534, 7.403, 24.16], [10.709, 5.264, 18.335], [6.286, -0.508, 23.067], [1.036, 3.624, 22.784], [9.786, 0.854, 24.547], [6.053, 2.909, 17.14], [2.785, 0.859, 24.554], [4.536, 2.155, 24.178], [6.286, 0.856, 24.544], [1.06, 5.001, 20.128], [8.053, 6.244, 20.507], [7.954, 2.337, 18.688], [2.786, 8.551, 24.591], [2.786, 3.304, 24.598], [9.69, 0.814, 16.68], [8.03, -0.38, 19.119], [9.782, 3.299, 24.596], [1.039, 8.878, 22.774], [4.528, 0.906, 22.591], [2.991, 4.757, 20.974], [2.785, 6.109, 24.538], [6.176, -0.291, 20.96], [8.035, 0.901, 22.589], [7.874, 5.057, 18.778], [4.927, 5.274, 18.681], [1.465, 2.912, 19.598], [2.549, 4.162, 17.276], [8.11, 1.842, 16.726], [9.152, 3.744, 16.458], [4.524, 6.154, 22.574], [0.852, 0.963, 20.436], [1.038, 7.401, 24.159], [6.288, 8.547, 24.586], [2.786, -0.503, 23.072], [8.036, 8.874, 22.768], [6.396, 7.445, 20.636], [6.274, 4.934, 20.878], [4.534, 8.878, 22.775], [4.852, 1.312, 17.051], [1.036, 2.154, 24.179], [4.662, 1.024, 20.484], [9.787, 6.104, 24.526], [8.077, 1.221, 20.445], [9.786, 4.735, 23.058], [2.786, 4.741, 23.063], [4.542, 6.246, 20.36], [7.158, 7.844, 17.934], [6.289, 3.301, 24.597], [10.625, 6.046, 14.526], [5.112, 0.122, 18.673], [6.284, 6.107, 24.525], [1.038, 0.906, 22.592], [8.036, 2.152, 24.175], [2.412, 6.408, 19.568], [9.771, 2.155, 20.703], [9.785, 8.544, 24.584], [0.523, -0.274, 18.801], [6.236, 3.702, 19.062], [9.788, -0.509, 23.068], [3.511, 5.604, 15.293], [8.034, 6.148, 22.571], [0.641, 9.866, 16.399], [2.789, 0.315, 20.816], [9.588, 9.224, 19.21], [8.389, 2.25, 14.555], [9.966, 4.024, 14.282], [2.896, 4.048, 15.507], [3.408, 6.943, 17.24], [4.941, 8.023, 16.084], [3.065, 1.066, 14.62], [10.438, 8.751, 14.856], [4.421, 7.92, 19.136], [8.201, 1.411, 12.997], [2.026, 8.556, 16.906], [6.791, 2.306, 12.385], [2.901, 5.785, 12.342], [9.745, 5.065, 20.966], [0.949, 7.625, 12.664], [9.791, -0.37, 20.944], [8.724, 6.347, 16.446], [6.605, 0.456, 16.29], [2.646, 2.77, 18.324], [9.172, 5.103, 17.581], [2.719, 1.289, 17.449], [1.506, 3.503, 14.594], [9.311, 7.645, 19.922]]}, "run_times": ["melt and quench of 2 cells with the learned potential PET-MAD, 64 runs (168 atoms): 2,076 to 5,942 s each on 4 vCPUs (AMD EPYC, Intel Xeon).", "r²SCAN relaxation, 127 runs (168 atoms): 163 to 1,431 s each on 16 vCPUs (AMD EPYC, Intel Xeon).", "HSE06 single point, 4 runs (168 atoms): 518 to 877 s each on 16 vCPUs (AMD EPYC, Intel Xeon)."]}